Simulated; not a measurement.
{"formula": "TlCoCl4", "space_group": "P-1", "property": "effective masses", "method": {"name": "r²SCAN+U+rVV10 without spin–orbit coupling or phonons, as the bare bands' conductivity masses, averaged over each edge's carriers at 300 K", "program": "The DFT code and BoltzTraP2 26.3.1"}, "notes": ["A carrier's mass is the harmonic mean over directions.", "The distance to the next band is the least at one k-point, among the states within 0.1 eV of the edge.", "Spin–orbit coupling on its heavy atoms can change the masses markedly.", "The moments are held in their order, which a real crystal may have lost at 300 K. Another order, even of nearly the same energy, can halve or double a heavy mass.", "Values are capped at 50 mₑ. A heavier mass is only rough, and the interpolation's noise can make it far too light.", "These masses can depend strongly on the U, and with the same U two codes differed by a quarter in one of our tests. Real carriers in such a crystal may hop as small polarons, which are left out.", "The remaining notes are on the crystal's structure and ground state.", "In our tests on five chlorides and bromides, the gap in r²SCAN with a U was up to 1.5 eV too narrow.", "r²SCAN+U+rVV10 can choose the wrong magnetic order, or give one to a crystal that really has none.", "With a U, an order of the d orbitals can distort a crystal far more than it really does."], "caution": "Some of these results are doubtful; see the notes after them.", "values": {"electron_mass_mₑ": 13, "electron_masses_by_direction_mₑ": {"along [11−1]": 4.8, "at 11° from [111]": "over 50", "at 4° from [1−10]": "over 50"}, "electron_density_of_states_mass_mₑ": 13, "effective_density_of_conduction_states_at_300_K_per_cm3": 1.2e+21, "distance_to_the_next_conduction_band_of_its_spin_eV": 0.0, "hole_mass_mₑ": 5.4, "hole_masses_by_direction_mₑ": {"at 11° from [011]": 3.5, "at 8° from [1−11]": 6.8, "at 9° from [110]": 8.5}, "hole_density_of_states_mass_mₑ": 6.2, "effective_density_of_valence_states_at_300_K_per_cm3": 3.9e+20, "distance_to_the_next_valence_band_of_its_spin_eV": 0.0}, "structure": {"cell": {"a": 6.583, "b": 7.002, "c": 7.815, "alpha": 92.43, "beta": 108.18, "gamma": 101.63}, "sites": [["Tl", "2i", 0.0313, 0.2528, 0.2513], ["Co", "2i", 0.4123, 0.2452, 0.7629], ["Cl", "2i", 0.2308, 0.6716, 0.1547], ["Cl", "2i", 0.2761, 0.9917, 0.5577], ["Cl", "2i", 0.2928, 0.1519, 0.9837], ["Cl", "2i", 0.2962, 0.4971, 0.6447]], "relaxed_in": "r²SCAN+U+rVV10 (U = 2.3 eV on Co)", "starting_structure": "a calculated one from the Alexandria database"}, "ground_state": {"method": "r²SCAN+U+rVV10", "program": "dft", "energy_above_hull_meV_per_atom": 160, "magnetic_order": "antiferromagnetic"}, "notes_on_the_results": {"notes": ["Electrons: 4.85 mₑ along [11−1], 83 at 11° from [111] and 150 at 4° from [1−10], with a harmonic mean of 13.3. Their density-of-states mass, with all bands and valleys, is 13.0 mₑ. At the edge's own wavevector, the next band of its spin lies 0.13 eV higher. Among the states within 0.1 eV of the edge, that vertical distance falls to zero.", "The gap of these bands, 0.94 eV, is well under HSE06's, 1.83, but HSE06 can overstate the gaps of such compounds, so either may be the nearer.", "The magnetic cell is twice as large as the crystal's primitive cell. That folds the bands, so the next band can be the same one, brought from another wavevector.", "The remaining notes are on the crystal's structure and ground state.", "The crystal's relaxation began in space group C2/c with 12 atoms in the primitive cell, and didn't keep that symmetry."], "on_the_method": {"known_error": "We have no test on magnets or on bands as narrow as its electrons' and holes', whose masses depend strongly on the functional and the U, and whose real carriers often hop as small polarons."}}, "run_times": {"this_property": ["r²SCAN+U+rVV10 single point with band energies, 6 runs (24 atoms, 80 k-points, spin-polarised): from 35 s (bands at 50 k-points) to 11 min (bands at 320 k-points) on 16 vCPUs, summing to 21 min.", "BoltzTraP2, band interpolation and Boltzmann transport (24 atoms, 16 bands, 417 irreducible k-points): 9 s on 4 vCPUs (AMD EPYC).", "Together these used 5.7 vCPU-hours."]}}